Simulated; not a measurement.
{"formula": "SrYAgSe3", "space_group": "P2_1/m", "property": "orbital make-up of the electronic states", "method": {"name": "r²SCAN+rVV10, with Löwdin's projections of the states", "program": "our DFT code", "known_error": "In our tests on 61 crystals, our DFT code and VASP agreed within 0.05 eV on a centre and 1 point on a share nine times in ten, but another choice of orbitals often changes a share by 10 to 60% of itself, and typically moves a centre by 0.1 eV, or by 0.3 for an early metal's d and 0.7 for a metal's p."}, "notes": ["Our DFT code projects the states on free atoms' orbitals, made orthogonal by Löwdin's method, and our own script averages over energy, so counts and shares are approximate.", "A shell's centre is the mean energy of the middle 80% of its filled states, over all its element's atoms, and its marks are the means around their 10% and 90% points. Its count includes its share of the bonds, so a formally empty shell has one too.", "Energies are from the valence-band top, and states are counted down to −12 eV, or −17 for Y 4d and Se 4p. A shell may have gaps between its marks, so its centre is a mean and needn't be a level. Weight in a distant band can pull a mark far out, and the centre too.", "The shares of the highest filled and the lowest empty state are means over any states that are degenerate with them. Those within 0.3 eV can differ, since a flatter band nearby can outweigh that state.", "The rest of the states lies in shells that aren't named, such as most elements' outer s, or in no orbital, as between the atoms. Most metals' empty p shells aren't projected on, so their neighbours' counts and shares take in part of that weight.", "The empty d shell of Sr is projected on for the shares, and not for the counts.", "The d shells of Sr and Y are wide enough to take in part of the neighbours' states, so their weight in the filled states can be too high.", "These states are calculated without spin–orbit coupling, which would split Se 4p.", "The remaining notes are on the crystal's structure and ground state.", "r²SCAN+rVV10 puts Cu's and Ag's filled d levels too high, so such a compound's gap is typically 0.6 to 1.1 eV too narrow, and can close."], "values": {"filled_shells": {"Ag 4d": {"electrons_per_atom": 9.8, "centre_eV": -4.06, "lower_mark_eV": -4.9, "upper_mark_eV": -2.0}, "Y 4d": {"electrons_per_atom": 1.8, "centre_eV": null, "lower_mark_eV": null, "upper_mark_eV": -1.4}, "Se 4p": {"electrons_per_atom": 5.0, "centre_eV": -2.38, "lower_mark_eV": -4.2, "upper_mark_eV": -0.9}}, "shares_within_0.3_eV_of_the_valence_band_top_percent": {"Se 4p": 72, "Ag 4d": 19, "Sr 4d": 4, "Y 4d": 3, "the rest": 1}, "shares_within_0.3_eV_of_the_conduction_band_bottom_percent": {"Y 4d": 58, "Sr 4d": 27, "Se 4p": 7, "Ag 4d": 1, "the rest": 7}, "shares_of_the_highest_filled_state_percent": {"Se 4p": 76, "Ag 4d": 18, "Sr 4d": 3, "Y 4d": 2, "the rest": 1}, "shares_of_the_lowest_empty_state_percent": {"Y 4d": 57, "Sr 4d": 29, "Se 4p": 5, "Ag 4d": 1, "the rest": 8}}, "structure": {"cell": {"a": 8.38, "b": 4.149, "c": 9.247, "beta": 104.41}, "sites": [["Ag", "2e", 0.0893, 0.25, 0.0846], ["Sr", "2e", 0.2, 0.25, 0.7439], ["Y", "2e", 0.6769, 0.25, 0.665], ["Se", "2e", 0.0964, 0.25, 0.3712], ["Se", "2e", 0.562, 0.25, 0.3441], ["Se", "2e", 0.7387, 0.25, 0.9837]], "relaxed_in": "r²SCAN+rVV10", "starting_structure": "a calculated one from the Alexandria database"}, "ground_state": {"method": "r²SCAN+rVV10", "program": "our DFT code", "energy_above_hull_meV_per_atom": 0, "magnetic_order": "none"}, "notes_on_the_results": {"notes": ["Part of Y 4d lies far down, among the s bands, which pull its lower mark down to −11.1 eV, and can pull its centre too, which comes out at −3.37 eV, so neither is given as a value."]}, "run_times": {"this_property": ["Our DFT code, r²SCAN+rVV10 single point with density of states, 2 runs (12 atoms, 54 k-points, 686-point k-mesh for the density of states): 30 to 43 s each on 16 vCPUs (AMD EPYC).", "Of these, the runs added for the analysis of the shells (methods run: r²SCAN+rVV10) used 8.0 vCPU-minutes.", "Of these, the runs added for the analysis of the band edges (methods run: r²SCAN+rVV10) used 11 vCPU-minutes.", "A calculation may also rest on runs that weren't added for it."]}}